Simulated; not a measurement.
{"formula": "NbHSeS", "space_group": "R3m", "property": "relaxed structure and formation energy", "method": {"name": "r²SCAN+rVV10", "program": "dft", "known_error": "On layered crystals in our tests, it missed measured formation enthalpies by 0.08 eV per atom and volumes by 1.9% on average. Its competing phases and elements may have used any of our builds. Put on one zero, their energies agreed within 0.13 meV per atom in nine of ten, but about one magnetic run in fifty ended in another state."}, "notes": ["A learned potential took the relaxation's first steps, and DFT finished it. No distortion of lower symmetry was looked for, except any that an order of spins or orbitals brings, so the crystal may be unstable against one.", "The hull is built from a list of measured and predicted phases of these elements, in the same method. Most of those were relaxed by a learned potential and then loosely by DFT, which in a few left the potential's cell as it was.", "In our tests the cohesive energies of 22 transition metals missed by 0.4 eV per atom on average, and a compound carries its elements' errors in proportion.", "The formation energy leaves out zero-point energy, which matters with so much hydrogen.", "Our list of phases has no other structure of this formula, so none was compared.", "The gap in r²SCAN+rVV10 is typically 20 to 30% too narrow, by our tests."], "structure": {"cell": {"a": 3.377, "c": 19.512}, "sites": [["Nb", "3a", 0, 0, 0], ["H", "3a", 0, 0, 0.3368], ["Se", "3a", 0, 0, 0.7581], ["S", "3a", 0, 0, 0.5846]], "relaxed_in": "r²SCAN+rVV10", "before_relaxation": {"source": "a calculated one from the Alexandria database", "space_group": "R3m", "cell": {"a": 3.397, "c": 21.113}, "sites": [["Nb", "3a", 0, 0, 0], ["H", "3a", 0, 0, 0.3372], ["Se", "3a", 0, 0, 0.7522], ["S", "3a", 0, 0, 0.5904]]}}, "values": {"formation_energy_eV_per_atom": -0.941, "energy_above_hull_meV_per_atom": 0, "cohesive_energy_eV_per_atom": 4.66, "band_gap_eV": 1.67, "gap_is_direct": false, "least_direct_gap_eV": 2.26, "density_g_per_cm3": 5.3, "volume_Å3_per_atom": 16.06, "magnetic_order": "none", "dimensions_of_bonding": 2, "is_polar": true, "nearest_neighbours_Å": {"Nb–H": 1.95, "Nb–S": 2.52, "H–Se": 2.6}, "neighbours": {"Nb": "3 H at 1.95 Å, 3 S at 2.52 Å and 3 Se at 2.64 Å", "H": "3 Nb at 1.95 Å", "Se": "3 H at 2.60 Å and 3 Nb at 2.64 Å", "S": "3 Nb at 2.52 Å"}, "shortest_distances_of_other_pairs_Å": {"Nb–Nb": 3.38}, "lowest_mixture_of_other_formulas": [{"formula": "NbHS2", "space_group": "R3m", "share_of_atoms": 0.5, "formation_energy_eV_per_atom": -0.999, "structure_is_from": "Alexandria"}, {"formula": "NbHSe2", "space_group": "R3m", "share_of_atoms": 0.5, "formation_energy_eV_per_atom": -0.883, "structure_is_from": "Alexandria"}], "energy_above_that_mixture_meV_per_atom": 0}, "notes_on_the_results": {"notes": ["Through its 3 H, 3 Se and 3 S, Nb shares faces with 6 Nb.", "The strongest bonds, judged by their lengths, form layers, and the shortest contact between those is Se–S at 3.68 Å.", "The formation energy is relative to bcc Nb, H₂ molecules, trigonal Se and orthorhombic S₈.", "No moments survive from a start with parallel spins.", "The band gap is indirect, from a point near k = (0, 0.07, 1.47) to a point near k = (0.18, 0.18, 0). The least direct gap lies at the zone-boundary point k = (0, 0, 1.5). Here k is in the reciprocal axes of the conventional cell."]}, "run_times": {"relaxation_and_ground_state": ["The learned potential PET-MAD, first guess at the structure, which DFT may not use (4 atoms): 9 s on 4 vCPUs (AMD EPYC).", "r²SCAN+rVV10 single point (4 atoms, 196 k-points, spin-polarised): 7 s on 4 vCPUs (Intel Xeon).", "r²SCAN+rVV10 relaxation, 3 runs (4 atoms): from 5 s (196 k-points, 2 steps) to 14 s (722 k-points, 6 steps) on 4 vCPUs, summing to 30 s.", "r²SCAN+rVV10 single point with band energies, 3 runs (4 atoms, 196 k-points): from 4 s (bands at 11 k-points) to 6 s (bands at 22 k-points) on 4 vCPUs, summing to 16 s.", "Together these used 4.1 vCPU-minutes."]}}